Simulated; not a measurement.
{"formula": "SrLaMnSbO6", "space_group": "Pc", "property": "infrared spectrum", "method": {"name": "r²SCAN+U (U = 1.7 eV on Mn), from the harmonic vibrations at Γ and the Born charges, with those charges from Berry phases, and with the electronic permittivity in HSE06", "program": "dft", "known_error": "In our tests of r²SCAN on 200 measured infrared and Raman lines of 41 crystals, half of the frequencies were within 1.6% and nine in ten within 7%, soft ones worst, but no intensity was compared with a measurement; none of those tests was on a magnet."}, "notes": ["In our tests HSE06's electronic permittivity was 5% below the measured one in MnO, and 7 to 25% below PBEsol+U's in four oxides.", "By symmetry, the optical modes are 28A′ + 29A″, seen in both Raman and infrared spectra.", "Only a few kinds of bond are examined in naming a mode's motion, so it may also stretch others.", "The lines are at their harmonic, transverse frequencies. Stability away from Γ wasn't calculated. Intensities are areas, averaged over directions and for a mole of the formula as it's written. A relative one has the largest as 100. Brackets give the direction of the field that is absorbed. Only the main shares of the kinetic energy are given.", "The values leave out spin–orbit coupling.", "The remaining notes are on the crystal's structure and ground state.", "In our tests on oxides of divalent Mn or Ni, the gap in r²SCAN with a U was mostly too narrow, by up to 1.8 eV.", "r²SCAN+U can choose the wrong magnetic order, or give one to a crystal that really has none."], "caution": "Some of these results are doubtful; see the notes after them.", "structure": {"cell": {"a": 5.692, "b": 5.775, "c": 9.881, "beta": 125.2}, "sites": [["Sr", "2a", 0, 0.2154, 0], ["La", "2a", 0.4805, 0.295, 0.4988], ["Mn", "2a", 0.2421, 0.2454, 0.7503], ["Sb", "2a", 0.743, 0.2477, 0.2506], ["O", "2a", 0.0711, 0.054, 0.296], ["O", "2a", 0.4305, 0.4549, 0.212], ["O", "2a", 0.5061, 0.035, 0.7034], ["O", "2a", 0.5781, 0.2781, 0.0113], ["O", "2a", 0.8904, 0.2282, 0.4892], ["O", "2a", 0.9936, 0.4789, 0.7959]], "relaxed_in": "r²SCAN+U (U = 1.7 eV on Mn)", "starting_structure": "a calculated one from the Materials Project"}, "values": {"infrared_active_lines": 57, "strongest_line_cm-1": 361, "its_intensity_km_per_mol": 952, "total_intensity_km_per_mol": 7451, "highest_polar_longitudinal_frequency_cm-1": 678, "lines": [{"frequency_cm-1": 85, "symmetry": "A″ (∥ b)", "relative_intensity": 1, "raman_active": true, "kinetic_energy": "La 38%, Sr 32%, Sb 15%"}, {"frequency_cm-1": 95, "symmetry": "A′ (⊥ b)", "relative_intensity": 0, "raman_active": true, "kinetic_energy": "La 74%"}, {"frequency_cm-1": 103, "symmetry": "A″ (∥ b)", "relative_intensity": 0, "raman_active": true, "kinetic_energy": "La 82%"}, {"frequency_cm-1": 108, "symmetry": "A′ (⊥ b)", "relative_intensity": 3, "raman_active": true, "kinetic_energy": "Sr 72%"}, {"frequency_cm-1": 116, "symmetry": "A″ (∥ b)", "relative_intensity": 2, "raman_active": true, "kinetic_energy": "Sr 81%"}, {"frequency_cm-1": 123, "symmetry": "A′ (⊥ b)", "relative_intensity": 9, "raman_active": true, "kinetic_energy": "La 47%, O 32%, Sr 16%"}, {"frequency_cm-1": 130, "symmetry": "A′ (⊥ b)", "relative_intensity": 9, "raman_active": true, "kinetic_energy": "La 46%, Sr 24%, O 19%"}, {"frequency_cm-1": 136, "symmetry": "A′ (⊥ b)", "relative_intensity": 2, "raman_active": true, "kinetic_energy": "Mn 30%, Sb 27%, O 19%"}, {"frequency_cm-1": 140, "symmetry": "A″ (∥ b)", "relative_intensity": 0, "raman_active": true, "kinetic_energy": "Sr 28%, Mn 27%, Sb 21%"}, {"frequency_cm-1": 144, "symmetry": "A″ (∥ b)", "relative_intensity": 6, "raman_active": true, "kinetic_energy": "La 51%, Sr 21%"}, {"frequency_cm-1": 149, "symmetry": "A′ (⊥ b)", "relative_intensity": 27, "raman_active": true, "kinetic_energy": "Sr 51%, Sb 18%"}, {"frequency_cm-1": 154, "symmetry": "A″ (∥ b)", "relative_intensity": 12, "raman_active": true, "kinetic_energy": "La 40%, O 27%, Sr 17%"}, {"frequency_cm-1": 159, "symmetry": "A″ (∥ b)", "relative_intensity": 1, "raman_active": true, "kinetic_energy": "O 78%"}, {"frequency_cm-1": 160, "symmetry": "A′ (⊥ b)", "relative_intensity": 29, "raman_active": true, "kinetic_energy": "Sr 30%, O 22%, La 18%"}, {"frequency_cm-1": 161, "symmetry": "A″ (∥ b)", "relative_intensity": 10, "raman_active": true, "kinetic_energy": "Sr 57%"}, {"frequency_cm-1": 166, "symmetry": "A″ (∥ b)", "relative_intensity": 4, "raman_active": true, "kinetic_energy": "Sb 39%, Mn 31%, O 20%"}, {"frequency_cm-1": 181, "symmetry": "A″ (∥ b)", "relative_intensity": 1, "raman_active": true, "kinetic_energy": "O 72%, Mn 21%"}, {"frequency_cm-1": 185, "symmetry": "A′ (⊥ b)", "relative_intensity": 0, "raman_active": true, "kinetic_energy": "O 51%, Sr 30%, La 18%"}, {"frequency_cm-1": 202, "symmetry": "A″ (∥ b)", "relative_intensity": 17, "raman_active": true, "kinetic_energy": "O 41%, Mn 35%, Sb 22%"}, {"frequency_cm-1": 211, "symmetry": "A′ (⊥ b)", "relative_intensity": 33, "raman_active": true, "kinetic_energy": "Mn 65%, O 21%"}, {"frequency_cm-1": 215, "symmetry": "A′ (⊥ b)", "relative_intensity": 38, "raman_active": true, "kinetic_energy": "Mn 64%, O 26%"}, {"frequency_cm-1": 221, "symmetry": "A′ (⊥ b)", "relative_intensity": 8, "raman_active": true, "kinetic_energy": "O 72%, Mn 19%"}, {"frequency_cm-1": 223, "symmetry": "A″ (∥ b)", "relative_intensity": 19, "raman_active": true, "kinetic_energy": "Mn 66%, O 25%"}, {"frequency_cm-1": 225, "symmetry": "A″ (∥ b)", "relative_intensity": 16, "raman_active": true, "kinetic_energy": "Mn 46%, O 39%"}, {"frequency_cm-1": 227, "symmetry": "A′ (⊥ b)", "relative_intensity": 21, "raman_active": true, "kinetic_energy": "Mn 46%, O 41%"}, {"frequency_cm-1": 259, "symmetry": "A″ (∥ b)", "relative_intensity": 0, "raman_active": true, "kinetic_energy": "O 77%"}, {"frequency_cm-1": 268, "symmetry": "A″ (∥ b)", "relative_intensity": 0, "raman_active": true, "kinetic_energy": "O 86%"}, {"frequency_cm-1": 273, "symmetry": "A′ (⊥ b)", "relative_intensity": 0, "raman_active": true, "kinetic_energy": "O 95%"}, {"frequency_cm-1": 275, "symmetry": "A″ (∥ b)", "relative_intensity": 0, "raman_active": true, "kinetic_energy": "O 79%"}, {"frequency_cm-1": 282, "symmetry": "A′ (⊥ b)", "relative_intensity": 3, "raman_active": true, "kinetic_energy": "O 76%, Sb 17%"}, {"frequency_cm-1": 289, "symmetry": "A′ (⊥ b)", "relative_intensity": 0, "raman_active": true, "kinetic_energy": "O 84%"}, {"frequency_cm-1": 318, "symmetry": "A″ (∥ b)", "relative_intensity": 11, "raman_active": true, "kinetic_energy": "O 81%"}, {"frequency_cm-1": 324, "symmetry": "A′ (⊥ b)", "relative_intensity": 19, "raman_active": true, "kinetic_energy": "O 62%, Sb 27%"}, {"frequency_cm-1": 336, "symmetry": "A″ (∥ b)", "relative_intensity": 82, "raman_active": true, "kinetic_energy": "O 65%, Sb 33%"}, {"frequency_cm-1": 340, "symmetry": "A′ (⊥ b)", "relative_intensity": 26, "raman_active": true, "kinetic_energy": "O 93%"}, {"frequency_cm-1": 356, "symmetry": "A′ (⊥ b)", "relative_intensity": 80, "raman_active": true, "kinetic_energy": "O 76%, Sb 22%"}, {"frequency_cm-1": 361, "symmetry": "A′ (⊥ b)", "relative_intensity": 100, "raman_active": true, "kinetic_energy": "O 75%, Sb 23%"}, {"frequency_cm-1": 370, "symmetry": "A″ (∥ b)", "relative_intensity": 0, "raman_active": true, "kinetic_energy": "O 96%"}, {"frequency_cm-1": 391, "symmetry": "A″ (∥ b)", "relative_intensity": 5, "raman_active": true, "kinetic_energy": "O 78%, Sb 17%"}, {"frequency_cm-1": 401, "symmetry": "A′ (⊥ b)", "relative_intensity": 0, "raman_active": true, "kinetic_energy": "O 92%"}, {"frequency_cm-1": 405, "symmetry": "A″ (∥ b)", "relative_intensity": 3, "raman_active": true, "kinetic_energy": "O 99%"}, {"frequency_cm-1": 409, "symmetry": "A′ (⊥ b)", "relative_intensity": 0, "raman_active": true, "kinetic_energy": "O 97%"}, {"frequency_cm-1": 414, "symmetry": "A′ (⊥ b)", "relative_intensity": 1, "raman_active": true, "kinetic_energy": "O 96%"}, {"frequency_cm-1": 442, "symmetry": "A″ (∥ b)", "relative_intensity": 0, "raman_active": true, "kinetic_energy": "O 95%"}, {"frequency_cm-1": 476, "symmetry": "A″ (∥ b)", "relative_intensity": 2, "raman_active": true, "kinetic_energy": "O 92%"}, {"frequency_cm-1": 499, "symmetry": "A′ (⊥ b)", "relative_intensity": 0, "raman_active": true, "kinetic_energy": "O 100%", "motion": "stretches Sb–O"}, {"frequency_cm-1": 503, "symmetry": "A′ (⊥ b)", "relative_intensity": 0, "raman_active": true, "kinetic_energy": "O 100%", "motion": "stretches Sb–O"}, {"frequency_cm-1": 510, "symmetry": "A″ (∥ b)", "relative_intensity": 0, "raman_active": true, "kinetic_energy": "O 100%", "motion": "stretches Sb–O"}, {"frequency_cm-1": 577, "symmetry": "A′ (⊥ b)", "relative_intensity": 6, "raman_active": true, "kinetic_energy": "O 92%", "motion": "stretches Sb–O"}, {"frequency_cm-1": 579, "symmetry": "A″ (∥ b)", "relative_intensity": 65, "raman_active": true, "kinetic_energy": "O 92%", "motion": "stretches Sb–O"}, {"frequency_cm-1": 585, "symmetry": "A″ (∥ b)", "relative_intensity": 1, "raman_active": true, "kinetic_energy": "O 90%", "motion": "stretches Sb–O"}, {"frequency_cm-1": 589, "symmetry": "A′ (⊥ b)", "relative_intensity": 56, "raman_active": true, "kinetic_energy": "O 93%", "motion": "stretches Sb–O"}, {"frequency_cm-1": 595, "symmetry": "A″ (∥ b)", "relative_intensity": 0, "raman_active": true, "kinetic_energy": "O 91%", "motion": "stretches Sb–O"}, {"frequency_cm-1": 598, "symmetry": "A′ (⊥ b)", "relative_intensity": 52, "raman_active": true, "kinetic_energy": "O 93%", "motion": "stretches Sb–O"}, {"frequency_cm-1": 634, "symmetry": "A″ (∥ b)", "relative_intensity": 0, "raman_active": true, "kinetic_energy": "O 98%", "motion": "stretches Sb–O"}, {"frequency_cm-1": 653, "symmetry": "A″ (∥ b)", "relative_intensity": 0, "raman_active": true, "kinetic_energy": "O 100%", "motion": "stretches Sb–O"}, {"frequency_cm-1": 663, "symmetry": "A′ (⊥ b)", "relative_intensity": 0, "raman_active": true, "kinetic_energy": "O 100%", "motion": "stretches Sb–O"}]}, "ground_state": {"method": "r²SCAN+U", "program": "dft", "energy_above_hull_meV_per_atom": 0, "magnetic_order": "antiferromagnetic"}, "notes_on_the_results": {"notes": ["The second strongest line, at 336 cm⁻¹, is 82% as strong as the strongest, so a small error could make them change places.", "The Born charges, as means over directions and each element's atoms, are 2.51 for Sr, 4.21 for La, 2.55 for Mn, 4.54 for Sb and −2.30 for O. A line's dipole needn't follow from the mean Born charges, since their principal values run from −3.08 to −1.68 for O."]}, "run_times": {"this_property": ["r²SCAN+U finite-difference Γ-point phonons with their ground state (40 atoms, 32 k-points, spin-polarised): 45 min on 16 vCPUs (Intel Xeon).", "r²SCAN+U single point with Berry-phase polarisation, 61 runs (40 atoms, 48 k-points, spin-polarised): 47 s to 3.0 min each on 16 vCPUs, summing to 1.9 h.", "HSE06 single point (40 atoms, 12 k-points, spin-polarised): 50 s on 16 vCPUs (Intel Xeon 6975P-C).", "HSE06 DFPT permittivity and Born charges with their ground state (40 atoms, 12 k-points, further k-points of its own for the field's response, spin-polarised): 31 min on 32 vCPUs (AMD EPYC).", "Together these used 58 vCPU-hours."]}}